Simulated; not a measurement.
{"formula": "CsYbCoO3", "space_group": "Cmcm", "property": "band gap", "method": {"name": "HSE06, without phonons or spin–orbit coupling", "program": "dft", "known_error": "In our tests on 44 magnetic insulators of 3d metals, HSE06 missed the measured gap, mostly an edge of absorption, by 0.7 eV on average, and was usually too wide."}, "notes": ["Whether the gap is direct is judged in the zone of the magnetic cell, which is twice as large as the crystal's primitive cell and folds its bands.", "HSE06 can hold up moments and open a false gap in a compound that is really a metal, as many with one d electron or a mixed valence are.", "Excitations within a partly filled d shell can absorb light far below this gap.", "Spin–orbit coupling, which is left out, splits a partly filled f shell, and may change this gap markedly.", "The remaining notes are on the crystal's structure and ground state.", "r²SCAN binds trivalent Yb too weakly, by about 0.6 eV for each Yb atom beyond its usual error, and divalent YbCl₂ by 0.4, in our tests against measurement. It also puts Yb's filled 4f levels too high, which narrows the gap of a compound of divalent Yb or closes it.", "r²SCAN+U can choose the wrong magnetic order, or give one to a crystal that really has none."], "caution": "The crystal's structure or ground state is in some doubt; see the notes after the results.", "values": {"band_gap_eV": 3.52, "gap_type": "indirect, but nearly direct", "least_direct_gap_eV": 3.53, "band_gap_with_spin_orbit_eV": null, "sizes_of_the_largest_moments_within_atomic_spheres_μB": {"Co": 2.42, "Yb": 0.97}}, "structure": {"cell": {"a": 3.525, "b": 13.249, "c": 9.089}, "sites": [["Cs", "4c", 0, 0.2753, 0.25], ["Yb", "4a", 0, 0, 0], ["Co", "4c", 0, 0.5484, 0.25], ["O", "4c", 0, 0.9724, 0.25], ["O", "8f", 0, 0.3994, 0.5522]], "relaxed_in": "r²SCAN+U (U = 2.3 eV on Co)", "starting_structure": "a calculated one from the Open Quantum Materials Database"}, "ground_state": {"method": "r²SCAN+U", "program": "dft", "energy_above_hull_meV_per_atom": 27, "band_gap_eV": 0.5, "band_gap_with_spin_orbit_eV": 0.49, "magnetic_order": "antiferromagnetic"}, "notes_on_the_results": {"notes": ["HSE06 with spin–orbit coupling isn't set up here for magnets. The change that the coupling makes in r²SCAN+U would leave a gap of 3.51 eV, but what it does to this partly filled shell there needn't hold in HSE06.", "The remaining notes are on the crystal's structure and ground state.", "The ground state's band edges weren't searched for again with spin–orbit coupling, so its gap with that may be too wide."]}, "run_times": {"this_property": ["HSE06 single point with band energies (24 atoms, 20 k-points, bands at 9 k-points, spin-polarised): 47 min on 16 vCPUs (Intel Xeon)."]}}